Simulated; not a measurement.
{"formula": "Na2GaBS4", "space_group": "I-4", "property": "orbital make-up of the electronic states", "method": {"name": "r²SCAN, with Löwdin's projections of the states", "program": "our DFT code", "known_error": "In our tests on 61 crystals, our DFT code and VASP agreed within 0.05 eV on a centre and 1 point on a share nine times in ten, but another choice of orbitals often changes a share by 10 to 60% of itself, and typically moves a centre by 0.1 eV, or by 0.3 for an early metal's d and 0.7 for a metal's p."}, "notes": ["Our DFT code projects the states on free atoms' orbitals, made orthogonal by Löwdin's method, and our own script averages over energy, so counts and shares are approximate.", "A shell's centre is the mean energy of the middle 80% of its filled states, over all its element's atoms, and its marks are the means around their 10% and 90% points. Its count includes its share of the bonds, so a formally empty shell has one too.", "Energies are from the valence-band top, and states are counted down to −17 eV. A shell may have gaps between its marks, so its centre is a mean and needn't be a level. Weight in a distant band can pull a mark far out, and the centre too.", "The shares of the highest filled and the lowest empty state are means over any states that are degenerate with them. Those within 0.3 eV can differ, since a flatter band nearby can outweigh that state.", "The rest of the states lies in shells that aren't named, such as most elements' outer s, or in no orbital, as between the atoms. At the lowest empty state it is so large that the named shells are a poor description. Most metals' empty p shells aren't projected on, so their neighbours' counts and shares take in part of that weight.", "The remaining notes are on the crystal's structure and ground state.", "The gap in r²SCAN is typically 20 to 30% too narrow, by our tests."], "values": {"filled_shells": {"Ga 4s": {"electrons_per_atom": 1.0, "centre_eV": -7.42, "lower_mark_eV": -13.2, "upper_mark_eV": -2.9}, "Ga 4p": {"electrons_per_atom": 1.8, "centre_eV": null, "lower_mark_eV": null, "upper_mark_eV": -1.3}, "B 2p": {"electrons_per_atom": 2.3, "centre_eV": null, "lower_mark_eV": null, "upper_mark_eV": -2.3}, "S 3p": {"electrons_per_atom": 4.7, "centre_eV": -2.18, "lower_mark_eV": -5.6, "upper_mark_eV": -0.5}}, "shares_within_0.3_eV_of_the_valence_band_top_percent": {"S 3p": 95, "B 2p": 2, "Ga 4p": 1, "the rest": 3}, "shares_within_0.3_eV_of_the_conduction_band_bottom_percent": {"Ga 4s": 31, "S 3p": 30, "B 2p": 9, "Ga 4p": 5, "the rest": 26}, "shares_of_the_highest_filled_state_percent": {"S 3p": 97, "B 2p": 1, "the rest": 2}, "shares_of_the_lowest_empty_state_percent": {"Ga 4s": 18, "S 3p": 14, "the rest": 68}}, "structure": {"cell": {"a": 6.139, "c": 8.336}, "sites": [["Na", "2a", 0, 0, 0], ["Na", "2c", 0, 0.5, 0.25], ["Ga", "2b", 0, 0, 0.5], ["B", "2d", 0, 0.5, 0.75], ["S", "8g", 0.1641, 0.2821, 0.6316]], "relaxed_in": "r²SCAN", "starting_structure": "a calculated one from the Alexandria database"}, "ground_state": {"method": "r²SCAN", "program": "our DFT code", "energy_above_hull_meV_per_atom": 43, "magnetic_order": "none"}, "notes_on_the_results": {"notes": ["Part of Ga 4p lies far down, among the s bands, which pull its lower mark down to −12.8 eV, and can pull its centre too, which comes out at −5.61 eV, so neither is given as a value.", "Part of B 2p lies far down, among the s bands, which pull its lower mark down to −12.4 eV, and can pull its centre too, which comes out at −6.39 eV, so neither is given as a value."]}, "run_times": {"this_property": ["Our DFT code, r²SCAN single point with density of states (8 atoms, 6×6×6 k-mesh, 13×13×13 k-mesh for the density of states): 35 s on 16 vCPUs (Intel Xeon)."]}}